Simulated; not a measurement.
{"formula": "Ge2SiAs3", "space_group": "C2/m", "property": "Bader charges", "method": {"name": "r²SCAN+rVV10, with Bader's analysis of the density", "program": "our DFT code", "known_error": "In our tests on over 100 crystals, our DFT code's and VASP's mean charges of an element differed by 0.01 e in the median, and by about 0.3 e at most, in perchlorates, where our DFT code's match a calculation with all the electrons."}, "notes": ["Sites are numbered by element in the order of the structure's list, and are given only where an element's atoms differ by 0.05 e or more.", "A Bader charge is not an oxidation state: in a salt it's usually smaller, and in an alloy it also counts how the atoms share the space.", "Our own script averages the atoms' charges, and gives any maximum of the density on a bond between two like atoms of a non-metal or metalloid to those atoms."], "caution": "The crystal's structure or ground state is in some doubt; see the notes after the results.", "structure": {"cell": {"a": 16.044, "b": 3.742, "c": 9.652, "beta": 104.11}, "sites": [["Ge", "4i", 0.0673, 0, 0.0931], ["Ge", "4i", 0.3684, 0, 0.5804], ["Si", "4i", 0.2604, 0, 0.7124], ["As", "4i", 0.0345, 0, 0.3311], ["As", "4i", 0.3354, 0, 0.319], ["As", "4i", 0.3435, 0, 0.9516]], "relaxed_in": "r²SCAN+rVV10", "starting_structure": "a calculated one from the Open Quantum Materials Database"}, "values": {"mean_charges_e": {"Ge": 0.27, "Si": 0.89, "As": -0.48}, "charges_of_unlike_sites_e": {"Ge1": 0.31, "Ge2": 0.24, "As1": -0.33, "As2": -0.6, "As3": -0.51}, "mean_basin_volumes_Å3": {"Ge": 19.6, "Si": 15.2, "As": 28.7}}, "ground_state": {"method": "r²SCAN+rVV10", "program": "our DFT code", "energy_above_hull_meV_per_atom": 2, "magnetic_order": "none"}, "notes_on_the_results": {"notes": ["The remaining notes are on the crystal's structure and ground state.", "At its size, the gap in r²SCAN+rVV10 is typically 20 to 40% too narrow, by our tests, and can be under half the real one."]}, "run_times": {"this_property": ["Our DFT code, r²SCAN+rVV10 single point with Bader charges (12 atoms, 144 k-points): 13 s on 16 vCPUs (AMD EPYC)."]}}